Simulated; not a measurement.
{"material": "amorphous Hf₅₈Al₄₂ oxide", "nominal_atomic_percent": {"Al": 15.05, "Hf": 20.79, "O": 64.16}, "how_its_cells_were_made": "The learned potential PET-MAD-S 1.6 cooled 6 melts of about 101 atoms (starting temperature 4000 to 4400 K) at 87 to 97 K/ps, with its pressure corrected to DFT's, to 45% of their starting temperature, and then to 300 K in a few ps. VASP, in r²SCAN+rVV10 without spin, then relaxed each glass's atoms and volume at 0 K. Springs kept the hot anions from pairing. So fast a quench leaves more disorder than a real glass has, and the composition may really crystallise or unmix.", "cell": "Number 1 of 6. One cell's values scatter about the glass's.", "atoms_in_the_cell": {"Al": 16, "Hf": 21, "O": 66}, "structure": {"method": "A learned potential's quench, last relaxed in r²SCAN+rVV10 by our DFT code.", "cubic_cell_side_angstrom": 10.538, "positions_angstrom": {"Al": [[2.02, 9.96, 5.19], [1.02, 5.18, 4.18], [9.45, 2.72, 4.56], [4.0, 6.13, 9.78], [1.67, 2.25, 5.17], [6.89, 9.37, 5.27], [8.67, 6.24, 1.01], [2.49, 6.43, 2.28], [6.96, 1.4, 2.89], [5.11, 6.55, 4.19], [8.35, 4.94, 3.53], [9.27, 0.44, 6.61], [2.72, 0.6, 2.67], [8.52, 3.19, 8.54], [6.3, 3.87, 5.26], [7.52, 7.45, 3.45]], "Hf": [[5.2, 2.31, 8.2], [2.46, 2.92, 9.82], [10.07, 0.92, 9.54], [0.21, 4.96, 7.02], [10.13, 7.76, 4.21], [4.08, 3.59, 3.01], [0.97, 5.84, 10.05], [9.86, 3.27, 1.42], [5.35, 8.34, 1.63], [4.84, 1.06, 5.29], [9.88, 8.39, 8.71], [3.81, 5.0, 6.57], [4.04, 8.12, 7.2], [2.23, 0.11, 8.02], [6.42, 4.07, 0.4], [10.29, 0.25, 2.93], [8.22, 9.35, 0.85], [2.5, 9.13, 0.26], [5.1, 0.92, 0.48], [6.74, 9.36, 8.38], [7.01, 5.91, 8.3]], "O": [[0.85, 9.7, 9.72], [9.08, 1.72, 7.81], [3.38, 2.59, 4.9], [10.25, 6.08, 5.37], [6.41, 8.97, 10.4], [5.82, 2.59, 3.8], [1.25, 6.84, 3.48], [8.86, 4.69, 7.67], [3.39, 10.44, 4.19], [6.85, 3.34, 8.89], [3.36, 6.33, 8.1], [4.74, 4.75, 4.62], [3.53, 3.5, 7.94], [9.58, 0.46, 0.97], [4.13, 7.56, 0.25], [1.17, 1.72, 8.71], [9.53, 0.98, 4.97], [8.57, 9.96, 9.41], [5.1, 4.65, 1.74], [8.18, 7.65, 8.06], [1.01, 4.27, 8.76], [2.35, 8.99, 6.56], [6.0, 5.0, 6.74], [1.5, 10.16, 1.85], [7.82, 5.54, 10.14], [4.19, 6.9, 5.65], [9.07, 6.52, 2.94], [3.78, 1.83, 2.02], [7.79, 10.07, 6.73], [4.09, 7.0, 2.76], [1.3, 1.57, 3.52], [2.77, 5.02, 10.49], [9.44, 7.72, 0.12], [8.05, 3.77, 4.86], [6.65, 10.38, 1.85], [9.17, 2.76, 10.13], [1.09, 2.73, 0.76], [3.99, 0.9, 7.18], [8.82, 1.96, 2.88], [2.35, 4.72, 2.94], [10.42, 10.0, 7.53], [0.61, 9.45, 4.35], [1.99, 5.01, 5.75], [8.23, 8.19, 4.94], [5.94, 2.45, 6.34], [4.64, 2.81, 10.19], [8.01, 4.48, 1.83], [0.41, 6.74, 8.3], [3.29, 9.08, 8.89], [10.22, 5.2, 0.82], [6.58, 0.35, 4.39], [5.9, 0.62, 9.12], [5.74, 7.59, 8.19], [5.96, 8.26, 3.82], [7.26, 7.47, 1.66], [5.47, 5.33, 9.55], [10.15, 4.13, 3.43], [6.84, 5.88, 4.0], [1.62, 0.84, 6.15], [6.54, 2.18, 1.25], [3.14, 0.85, 9.96], [0.26, 3.23, 5.71], [5.43, 9.45, 6.38], [9.18, 9.1, 2.73], [4.03, 9.89, 1.47], [1.72, 7.28, 0.84]]}}, "density": {"method": "The volume that VASP's r²SCAN+rVV10 gave after the learned potential's quench.", "known_error": "It was 4% from the measured density (root mean square) in 45 oxide glasses and dense films.", "g_per_cm3": 7.43}, "thermal_conductivity": {"method": "Calculated by the harmonic theory of Allen and Feldman, in r²SCAN+rVV10 without spin, by our plane-wave PAW DFT code. That relaxed the cell's atoms again at its volume, to 0.003 eV/Å, and found its force constants by perturbation theory, at 500 eV and Γ. They were interpolated to 4×4×4 wavevectors, with the long-ranged forces of the Born charges. A mode's diffusivity sums its couplings to the others by the heat flux, and we gave that sum's delta function a Gaussian's standard deviation of 1.3 meV, which is four spacings of the lower half of the modes. The modes have Bose–Einstein statistics, and the structure is frozen at every temperature. Anharmonicity, the long free paths of sound waves, any electrons' heat and a film's interfaces are left out.", "known_error": "It usually reads low, and it failed its check on films. For about 55 bulk oxide glasses at room temperature, it gave a median 0.8 of the measured value, and 0.65 to 1.1 for eight in ten. About a quarter of those were measured as diffusivities, which we multiplied by our own heat capacities. For 19 oxide and nitride films the median was 0.8 too, but that range was 0.5 to 1.6, and it predicted the changes between one laboratory's films no better than assuming none. In–Zn and In–Ga–Zn oxides read 0.45 to 0.75, and no oxide of Hf or Zr could be checked. Other temperatures are nearly unchecked, and the cold values can be much lower still, as Si₃N₄'s was at 100 K.", "at_300_k_w_per_m_k": 0.859, "along_x_y_and_z_at_300_k_w_per_m_k": [0.883, 0.845, 0.848], "by_temperature_w_per_m_k": {"100 K": 0.362, "150 K": 0.535, "200 K": 0.675, "250 K": 0.781, "300 K": 0.859, "400 K": 0.959, "500 K": 1.02, "600 K": 1.05}}, "dielectric_response": {"method": "Perturbation theory in r²SCAN+rVV10 by our DFT code, on a shifted 2×2×2 mesh, with the ions' part from the harmonic modes at Γ. One soft mode can dominate that part in a cell.", "known_error": "These weren't themselves checked against measurements. In 356 oxide cells both constants were a median 2% above those of a method in VASP, whose static constant erred by about 25% against measured oxides. That one was 1.6 to 1.8 times too high for five of nine films with much La or Zr, and only 0.4 to 0.6 of the four highest measured constants, those of Nb₂O₅, SrTa₂O₆, LaLuO₃ and a bismuth borate.", "electronic_dielectric_constant": 3.85, "static_dielectric_constant": 16.6, "mean_born_charges_e": {"Al": 3.02, "Hf": 4.85, "O": -2.28}}, "run_times": ["r²SCAN+rVV10 relaxation, perturbation theory with a field and Allen–Feldman sums in our DFT code (103 atoms): 703 s on 16 vCPUs (AMD EPYC)."]}